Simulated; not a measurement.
{"formula": "Sr2MgIn2", "space_group": "C2/m", "property": "Bader charges", "method": {"name": "r²SCAN, with Bader's analysis of the density", "program": "our DFT code", "known_error": "In our tests on over 100 crystals, our DFT code's and VASP's mean charges of an element differed by 0.01 e in the median, and by about 0.3 e at most, in perchlorates, where our DFT code's match a calculation with all the electrons."}, "notes": ["Sites are numbered by element in the order of the structure's list, and are given only where an element's atoms differ by 0.05 e or more.", "A Bader charge is not an oxidation state: in a salt it's usually smaller, and in an alloy it also counts how the atoms share the space.", "Our own script averages the atoms' charges, and gives any maximum of the density on a bond between two like atoms of a non-metal or metalloid to those atoms.", "Electrons between the atoms, as in an electride, count as an atom's unless the density has a maximum there."], "structure": {"cell": {"a": 12.416, "b": 4.985, "c": 12.114, "beta": 118.26}, "sites": [["Sr", "4i", 0.0036, 0, 0.3284], ["Sr", "4i", 0.1867, 0, 0.1051], ["Mg", "4i", 0.2775, 0, 0.6339], ["In", "4i", 0.3643, 0, 0.4328], ["In", "4i", 0.4844, 0, 0.1157]], "relaxed_in": "r²SCAN", "starting_structure": "a calculated one from the Alexandria database"}, "values": {"mean_charges_e": {"Sr": 1.31, "Mg": 1.13, "In": -1.87}, "charges_of_unlike_sites_e": {"In1": -1.93, "In2": -1.81}, "mean_basin_volumes_Å3": {"Sr": 23.6, "Mg": 12.8, "In": 52.5}}, "ground_state": {"method": "r²SCAN", "program": "our DFT code", "energy_above_hull_meV_per_atom": 28, "magnetic_order": "none"}, "run_times": {"this_property": ["Our DFT code, r²SCAN single point with Bader charges (10 atoms, 288 k-points): 19 s on 16 vCPUs (AMD EPYC)."]}}